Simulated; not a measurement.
{"film": "amorphous In–Ga oxide (In:Ga = 2:1)", "defect": "one added H", "method": "Plane-wave PAW DFT in VASP 6.6.1, with the potentials In_d, Ga_d_GW, Zn, O and H, at 450 eV, in a periodic amorphous cell of about 72 metal atoms, made self-consistent at the one k-point (¼, ¼, ¼). Each run begins with a rough one in PBEsol, which in a charged cell gives a BRMIX warning, as it starts from neutral atoms. Every run is a single point at a structure that r²SCAN relaxed in our DFT code, in a cell that a learned potential had quenched. A defect's structure is a minimum from a search about one site. It needn't be the lowest there, nor its charge the stable one. The cell has one defect for about 100 O, and a uniform background cancels any charge. Its O are matched to the perfect film's by the least movement, which also names any vacant site, and a distance from the defect is from the nearest of that site and its H. r²SCAN and LAK are meta-GGAs, and HSE06 is a screened hybrid. A shift is a core electron's binding energy, as XPS sees it, less its element's mean in the perfect cell. An initial-state shift has no hole, and is that of the depth of r²SCAN's 1s level, for the metals too. A shift with the hole comes from the cost in total energy of taking an electron from one atom's O 1s, In 3d, Ga 2p or Zn 2p shell and out of the cell, while the valence electrons relax, without spin, and the atoms and the other core electrons are held. That cost less the 1s level's depth is set against its mean over eight O, or two atoms of that metal, drawn at random from the perfect cell, and the difference is added to the initial-state shift. A defect's cell is aligned with the perfect one on the levels of the half of the atoms that lie furthest from the defect. The atoms described are any hydroxyl's O, the nearest metal to any H on metal and, where electrons are trapped, the nearby metal or pair of metals whose spheres gain most s electrons in r²SCAN. Beside an H, those must also match the metals that hold the electrons in our DFT code. If that leaves no O or no metal, the most changed one is added, which is that within 4 Å whose 1s level the defect moves most, up or down. In, Ga and Zn count as bonded to O within 2.65, 2.35 and 2.5 Å, and to H within 2.45, 2.2 and 2.25, and H to O within 1.3.", "film's_making": "The film is modelled by 8 cubic, periodic and stoichiometric cells of 180 atoms, with no surface and no hydrogen of their own. A learned potential cooled each from a melt, at 10 K/ps from 1,900 to 700 K, at no pressure. r²SCAN relaxed the cells to zero pressure, though a cube keeps a shear stress of about 1 GPa, and aged them: it put a vacancy (neutral, and +2) or a proton at each O, or a hydride beside each metal atom, relaxed, undid that and relaxed again, and kept any form that was over 0.04 eV lower with no O–O or metal–metal bond. A wider search can still find lower ones. A sputtered or ALD film isn't made so, and its structure may differ.", "known_errors": "An initial-state shift can have the wrong sign beside a defect: in our first 450 or so defects, r²SCAN's hole added 0.4 to 1.0 eV at a hydroxyl, and took 0.3 to 1.0 eV from a metal with trapped electrons, 0.2 ± 0.1 from a hydride's metal and 0.1 ± 0.2 from an O beside a vacancy. Beside a charged defect that was alone, with no free carriers, the shifts would be roughly 0.2 eV higher for each positive charge and lower for each negative one, which can be 100% of them, and that isn't added. The few drawn atoms leave the zero of the shifts with a hole unsure by about 0.04 eV, or 8% of a shift of 0.5 eV. In five defects' cells, a cutoff of 600 eV or four k-points moved r²SCAN's shifts by at most 0.01 eV, or 2% of their mean size. Between gases, such shifts were within about 5% of those of PySCF with all electrons, though each metal had only two or three gases. No larger cell was tried, and no second code has repeated a film.", "lab_check": "Against hydroxyls' measured O 1s shifts in eight crystalline hydroxides and oxyhydroxides, r²SCAN's were 14% (0.16 eV) off on average, mostly too small, which passes our bar of 25%. LAK's and HSE06's were 12% off. In amorphous InGaZnO₄, ZnGa₂O₄ and ZnAl₂O₄, seven separations of O 1s from a metal's line, less the same in that metal's own oxide, were 92% (0.23 eV) off in r²SCAN, which misses that bar, though the sources themselves scatter by 0.1 to 0.3 eV. The shifts of metal–metal bonds in GaSe and InSe had the right sign and were 33% too small, but are too few for a test. No shift at a vacancy or a hydride was checked.", "series": "XPS shifts: added H atoms in amorphous In–Ga oxide (In:Ga = 2:1)", "cell": {"name": "cell 5, site 131", "atoms_with_no_defect": "In48 Ga24 O108", "side_Å": 13.2, "film's_density_g/cm³": 6.44}, "charge": "+1", "hydrogen_is": "a hydroxyl", "atoms_within_4_Å_of_the_defect_or_described_below,_by_their_numbers_in_this_cell,_xyz_in_Å": "H 180: 0.00 0.00 0.00; O 161: -0.29 -0.15 -0.91; O 165: -0.55 0.75 1.99; O 131: 2.19 0.43 1.08; In 15: -1.00 1.91 -1.41; In 25: 0.04 -2.38 -1.02; O 150: 0.63 -2.32 0.99; In 29: 1.00 -0.62 2.49; Ga 61: -2.20 -0.08 1.69; O 96: -2.69 1.13 0.31; O 104: 0.49 2.92 -0.34; Ga 59: 2.12 2.11 0.00; O 75: 1.91 -1.75 -1.73; O 110: -2.36 -1.82 1.07; O 88: 2.74 1.07 -1.44; In 42: 1.59 -0.08 -2.95; O 153: -0.11 1.00 -3.34; In 43: 3.42 -0.66 -0.34; O 102: -0.52 -1.74 3.42; O 100: -2.79 1.32 -2.36; Ga 63: -0.61 2.27 3.22; In 41: -1.07 -3.29 2.00", "atoms": [{"line": "O 1s of atom 161", "is": "a hydroxyl's O", "neighbours_(and_how_many_O_each_metal_has)": "In at 2.23 Å (6 O), In at 2.26 Å (5 O); H at 0.971 Å", "from_the_defect_Å": 0.97, "in_the_perfect_film": "In at 2.07 Å (5 O), In at 2.08 Å (5 O), In at 2.24 Å (6 O)", "moved_from_there_Å": 0.41, "initial-state_shift_in_r²SCAN_eV": 0.6, "of_which_the_change_from_the_perfect_film_eV": 1.34, "shift_with_the_hole_eV": {"r²SCAN": 1.23, "LAK": 1.41, "HSE06": 1.24}}, {"line": "In 3d of atom 25", "is": "the most changed metal within 4 Å", "neighbours": "O at 2.10, 2.10, 2.12, 2.24 and 2.26 Å; nearest metal Ga at 3.18 Å", "from_the_defect_Å": 2.59, "in_the_perfect_film": "O at 2.07, 2.10, 2.15, 2.17 and 2.25 Å; nearest metal Ga at 3.19 Å", "moved_from_there_Å": 0.06, "initial-state_shift_in_r²SCAN_eV": 0.51, "of_which_the_change_from_the_perfect_film_eV": 0.44, "shift_with_the_hole_eV": {"r²SCAN": 0.44, "LAK": 0.48, "HSE06": 0.48}}], "other_atoms_within_4_Å": {"columns": "the atom (and its neighbours), its distance from the defect in Å, its initial-state shift in r²SCAN, and the change in that from the perfect film, in eV", "rows": ["O 165 (InGa2) 2.20 -0.17 0.15", "O 131 (In3Ga) 2.48 0.17 0.10", "In 15 (6 O, was 5 O) 2.58 0.71 0.21", "O 150 (In3Ga) 2.60 0.19 0.07", "In 29 (6 O) 2.75 -0.12 0.09", "Ga 61 (4 O) 2.77 0.24 0.00", "O 96 (In3Ga) 2.94 0.74 -0.15", "O 104 (In2Ga) 2.98 0.34 0.12", "Ga 59 (5 O) 2.99 0.18 0.10", "O 75 (In4) 3.12 0.34 0.45", "O 110 (In2Ga) 3.17 0.17 -0.03", "O 88 (In2Ga2) 3.28 0.28 0.20", "In 42 (5 O, was 6 O) 3.35 0.13 0.35", "O 153 (In4) 3.49 0.61 0.41", "In 43 (6 O) 3.50 -0.17 0.12", "O 102 (In4) 3.87 -0.05 0.03", "O 100 (In4) 3.89 0.62 0.04", "Ga 63 (5 O) 3.99 -0.11 0.11", "In 41 (6 O) 4.00 0.15 -0.02"]}, "initial-state_shifts_in_r²SCAN_of_the_cell's_107_O_other_than_a_hydroxyl's": {"mean_change_from_the_perfect_film_of_the_11_within_4_Å_eV": 0.13, "greatest_eV": {"here": 0.9, "at_the_same_sites_in_the_perfect_film": 0.93}, "number_over_+0.8_eV": {"here": 4, "at_the_same_sites_in_the_perfect_film": 5}}, "rough_addition_to_the_shifts_beside_the_defect_if_it_were_alone,_with_no_background_or_free_carriers,_as_a_point_charge_in_the_film's_calculated_static_permittivity_eV": 0.17, "mean_seconds_for_one_hole_on_16_vCPUs,_with_the_last_two_starting_from_r²SCAN's_orbitals": {"the start in PBEsol": 215, "r²SCAN": 344, "LAK": 480, "HSE06": 2313}, "run_times": ["r²SCAN ground state, with core levels and field gradients, in VASP, 2 runs (180 to 181 atoms): 570 to 672 s each on 16 vCPUs (AMD EPYC, Intel Xeon).", "single points with a core hole in r²SCAN, then LAK, then HSE06, in VASP, 2 runs (181 atoms): 2,891 to 3,816 s each on 16 vCPUs (AMD EPYC).", "LAK ground state, with core levels and field gradients, in VASP (181 atoms): 1,208 s on 16 vCPUs (AMD EPYC).", "HSE06 ground state, with core levels and field gradients, in VASP (181 atoms): 3,021 s on 16 vCPUs (Intel Xeon)."]}